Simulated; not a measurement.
{"formula": "Ni3RhGa4", "space_group": "R3", "property": "optical response and colour of a metal", "method": {"name": "r²SCAN", "program": "dft", "known_error": "In our tests on 21 metals, its reflectance near 633 nm missed the measured one by 4 percentage points in the median, but by 19 to 28 in copper, TiN and AuAl₂, and in an earlier test by 38 in VN."}, "notes": ["The spectrum is that of independent particles, without local fields or spin–orbit coupling. The free electrons' damping isn't calculated, but taken as 0.1 eV. The transitions between bands are smeared by 0.1 eV, and their lifetimes, which would smooth peaks and dips, are left out.", "A reflectance is a flat surface's at normal incidence, and the colour is that of its mirror reflection in daylight. They and ε are means over polarisations. The film is free-standing and has that mean ε, and the sunlight is AM1.5G. The sphere is far smaller than the wavelength, and a value for a range is a mean over photon energy.", "The lowest plasmon is taken as the first energy at which ε₁ rises through zero with an ε₂ under 2, or under 5 if that zero is sharp. The strongest peak of energy loss can lie far higher. Over 8 eV ε₁ often grazes zero, so the plasmon can be many eV wide, and another zero could have counted. Its energy hasn't been tested against measurement."], "structure": {"cell": {"a": 6.589, "c": 8.15}, "sites": [["Ni", "9b", 0.0248, 0.7683, 0], ["Rh", "3a", 0, 0, 0.5219], ["Ga", "3a", 0, 0, 0.2201], ["Ga", "9b", 0.1063, 0.3997, 0.4336]], "relaxed_in": "r²SCAN", "starting_structure": "a calculated one, made by putting other elements into a structure from the Materials Project or the Crystallography Open Database and relaxing it with the learned potential PET-OMat"}, "values": {"unscreened_plasma_energy_of_free_electrons_eV": 4.07, "least_unscreened_plasma_energy_over_polarisations_eV": 3.93, "polarisation_of_plasmon_and_onset": "none, as they are those of the mean ε", "lowest_plasmon_eV": 17.83, "interband_onset_eV": null, "reflectance_percent": {"450 nm": 48, "550 nm": 51, "633 nm": 51, "650 nm": 52}, "permittivity_at_633_nm": {"ε1": 2.7, "ε2": 19}, "interband_ε2": {"0.5 eV": 47, "0.75 eV": 34, "1 eV": 23, "1.25 eV": 21, "1.5 eV": 22, "2 eV": 19, "3 eV": 13, "5 eV": 11}, "colour_CIELAB": {"L*": 77, "a*": -2, "b*": 3, "C*": 3}, "sunlight_absorbed_by_an_opaque_piece_percent": 46, "daylight_through_a_10_nm_film_percent": 24, "width_of_hyperbolic_range_eV": 0.0, "absorption_of_a_small_sphere_in_water_um2_per_um3": {"400 to 700 nm": 15, "700 to 1350 nm": 5.9}, "mean_interband_ε2_from_800_to_2500_nm": 28}, "ground_state": {"method": "r²SCAN", "program": "dft", "energy_above_hull_meV_per_atom": 37, "magnetic_order": "none"}, "notes_on_the_results": {"notes": ["The free electrons' plasma energy is 4.07 eV (3.9 across c and 4.3 along c). The mean ε₁ first rises through zero at 1.15 eV, but with an ε₂ of 21 that is too damped to count as a plasmon. The lowest zero that is sharp, or has little loss, is the plasmon at 17.83 eV.", "Up to 8 eV, the mean ε₂ of the transitions between bands has a local peak of 12 at 4.5 eV. It is already over 1 at 0.3 eV, the lowest energy that is looked at, so no onset is given. A clear window, in which it stays under 1 just above the plasmon, is looked for only where the plasmon lies under 5 eV.", "At 633 nm, depending on the polarisation, it reflects 52% across c and 50% along c, a contrast of 2 points.", "The absorption of a small sphere of it in water has no strong, clear peak between 0.5 and 5 eV, but rises to 42 μm² per μm³ by 5 eV. The sphere's plasmon needs ε₁ near −3.5 and a small ε₂.", "From 1.47 eV to 1.88 eV, ε₁ is negative for one polarisation and positive for another, and that is the widest of several such stretches. But to count as hyperbolic it has to be larger in size than ε₂ in both, and no such range is 0.05 eV wide. Within that stretch it comes nearest at 1.64 eV, where ε is 6.1 + 23i across c and −1.5 + 22i along c."]}, "run_times": {"this_property": ["r²SCAN single point with independent-particle optics (8 atoms, 648 k-points, 117 bands, k·p interpolation between the k-points): 2.2 min on 4 vCPUs (AMD EPYC)."]}}